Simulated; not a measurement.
{"formula": "Na2HgNiF6", "space_group": "P2_1/c", "property": "orbital make-up of the electronic states", "method": {"name": "r²SCAN+U (U = 2.4 eV on Ni), with Löwdin's projections of the states", "program": "our DFT code", "known_error": "In our tests on eleven compounds of Cr to Ni, VASP's U, which acts on other orbitals than our DFT code's, gave the d states 1 to 9 points more of the valence edge, in one made the lowest empty state another band's, and moved the d states' centre up by up to 0.4 eV and the anion's p down by up to 0.6 in the five where those were compared, while another choice of orbitals often changes a share by 10 to 60% of itself."}, "notes": ["Our DFT code projects the states on free atoms' orbitals, made orthogonal by Löwdin's method, and our own script averages over energy, so counts and shares are approximate.", "A shell's centre is the mean energy of the middle 80% of its filled states, over all its element's atoms, and its marks are the means around their 10% and 90% points. Its count includes its share of the bonds, so a formally empty shell has one too.", "What a shell has below the lowest energy that is counted, as in the 2s bands of N, O and F, is left out, so its count can be short.", "Energies are from the valence-band top, and states are counted down to −12 eV, or −17 for Hg 5d. A shell may have gaps between its marks, so its centre is a mean and needn't be a level. Weight in a distant band can pull a mark far out, and the centre too.", "The U lowers the filled states of the shell that it acts on and raises the empty ones, so these figures depend on its size.", "The shares of the highest filled and the lowest empty state are means over any states that are degenerate with them. Those within 0.3 eV can differ, since a flatter band nearby can outweigh that state.", "These states are calculated without spin–orbit coupling, which would split Hg 5d.", "The remaining notes are on the crystal's structure and ground state.", "In our tests on five chlorides and bromides, the gap in r²SCAN with a U was up to 1.5 eV too narrow. We have tested no fluoride, whose gap may be several eV too narrow.", "r²SCAN+U can choose the wrong magnetic order, or give one to a crystal that really has none."], "caution": "Some of these results are doubtful; see the notes after them.", "values": {"filled_shells": {"Hg 5d": {"electrons_per_atom": 9.9, "centre_eV": -4.4, "lower_mark_eV": -5.7, "upper_mark_eV": -1.6}, "Ni 3d": {"electrons_per_atom": 8.1, "centre_eV": -1.74, "lower_mark_eV": -4.6, "upper_mark_eV": -0.4}, "F 2p": {"electrons_per_atom": 5.7, "centre_eV": -2.92, "lower_mark_eV": -5.0, "upper_mark_eV": -1.3}}, "shares_within_0.3_eV_of_the_valence_band_top_percent": {"F 2p": 48, "Ni 3d": 39, "Hg 5d": 11, "the rest": 1}, "shares_within_0.3_eV_of_the_conduction_band_bottom_percent": {"F 2p": 14, "the rest": 85}, "shares_of_the_highest_filled_state_percent": {"F 2p": 57, "Ni 3d": 28, "Hg 5d": 14, "the rest": 1}, "shares_of_the_lowest_empty_state_percent": {"F 2p": 12, "the rest": 88}}, "structure": {"cell": {"a": 5.507, "b": 5.851, "c": 9.783, "beta": 124.99}, "sites": [["Na", "4e", 0.2493, 0.0568, 0.7357], ["Hg", "2a", 0, 0, 0], ["Ni", "2d", 0.5, 0, 0.5], ["F", "4e", 0.1434, 0.0797, 0.2717], ["F", "4e", 0.2428, 0.6711, 0.0473], ["F", "4e", 0.4211, 0.217, 0.0876]], "relaxed_in": "r²SCAN+U (U = 2.4 eV on Ni)", "starting_structure": "a calculated one from the Alexandria database"}, "ground_state": {"method": "r²SCAN+U", "program": "our DFT code", "energy_above_hull_meV_per_atom": 24, "magnetic_order": "antiferromagnetic"}, "notes_on_the_results": {"notes": ["The rest of the states lies in shells that aren't named, such as most elements' outer s, or in no orbital, as between the atoms. At the conduction-band bottom it is so large that the named shells are a poor description. Most metals' empty p shells aren't projected on, so their neighbours' counts and shares take in part of that weight."]}, "run_times": {"this_property": ["Our DFT code, r²SCAN+U single point with density of states (40 atoms, 3×3×3 k-mesh, 7×7×7 k-mesh for the density of states, spin-polarised): 4.2 min on 16 vCPUs (Intel Xeon)."]}}